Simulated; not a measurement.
{"formula": "Al7BN8", "space_group": "Cm", "property": "point defect", "of": {"defect": "N vacancy", "site": ["N", "2a", 0.4203, 0, 0.6709]}, "method": {"name": "HSE06 supercell at one k-point, with the atoms relaxed from where r²SCAN left them after a search in PBEsol, and corrected for its size, with r²SCAN's changes of energy in a larger supercell of 240 atoms", "program": "VASP 6.6.1, with our DFT code for the band gap and the permittivities, and pydefect 0.10.1 for the correction", "known_error": "Seven anion vacancies' levels were 0.5 eV from measured ones on average; those tests had no larger supercell and no relaxation in the hybrid."}, "notes": ["An element's sites are numbered in the order in which the structure lists them.", "The remaining notes are on the crystal's structure and ground state.", "The gap in r²SCAN is typically 20 to 30% too narrow, by our tests."], "caution": "Some of these results are doubtful; see the notes after them.", "structure": {"cell": {"a": 9.765, "b": 6.091, "c": 7.182, "beta": 132.7}, "sites": [["Al", "2a", 0, 0, 0], ["Al", "2a", 0.0951, 0, 0.6771], ["Al", "2a", 0.5158, 0, 0.004], ["Al", "4b", 0.2637, 0.2519, 0.5113], ["Al", "4b", 0.3422, 0.2446, 0.1726], ["B", "2a", 0.5887, 0, 0.6741], ["N", "2a", 0.3235, 0, 0.0039], ["N", "2a", 0.4203, 0, 0.6709], ["N", "2a", 0.7938, 0, 0.9766], ["N", "2a", 0.9055, 0, 0.6749], ["N", "4b", 0.0727, 0.2707, 0.5221], ["N", "4b", 0.1504, 0.2458, 0.1743]], "relaxed_in": "r²SCAN", "starting_structure": "an ordered model of a disordered alloy, made by putting other elements into a structure from the Materials Project or the Crystallography Open Database and relaxing it with the learned potential PET-OMat"}, "values": {"host_band_gap_eV": 5.06, "stable_charges": [3, 2, 1, 0, -1], "transition_levels": [{"charges": "+3/+2", "above_valence_band_eV": 0.82, "below_conduction_band_eV": 4.24}, {"charges": "+2/+1", "above_valence_band_eV": 1.06, "below_conduction_band_eV": 3.99}, {"charges": "+1/0", "above_valence_band_eV": 4.14, "below_conduction_band_eV": 0.92}, {"charges": "0/-1", "above_valence_band_eV": 4.42, "below_conduction_band_eV": 0.64}], "capture_of_a_carrier": {"charge_before": 2, "captures": "electron", "zero_phonon_line_eV": 3.99, "relaxation_energy_eV": 1.1, "mean_phonon_energy_meV": 67, "huang_rhys_factor": 16.3, "classical_barrier_to_nonradiative_capture_eV": 1.91, "emission_peak_if_radiative_eV": 2.9, "emission_width_at_300_K_eV": 0.69}}, "ground_state": {"method": "r²SCAN", "program": "our DFT code", "energy_above_hull_meV_per_atom": 136, "magnetic_order": "none"}, "notes_on_the_results": {"notes": ["Charges from +3 to −3 were calculated, in a supercell of 96 atoms whose images lie 9.8 Å apart. There, at one mean-value k-point, away from Γ, VASP relaxed 55 defect structures with PBEsol, and then, with r²SCAN, the best at each charge that the defect held. A relaxation stops, often at its first step in the second functional, once it is predicted to gain under 4 meV more in the first or 8 meV in the second, and that gain is counted. One that runs out of steps may have up to 50 meV left. The size correction (after Kumagai and Oba) uses a static permittivity of 8.9 to 9.6 by axis. Each of three sites of N had its own search through the charges. The numbers here are for the site N2, on which the defect costs least in r²SCAN, to within 0.1 eV, in mid-gap. Of the six sites that N has, only three were calculated.", "VASP then relaxed the perfect cell and seven of the defect's structures in HSE06, on the same lattice. The perfect cell's atoms moved by up to 0.01 Å, which gained 0.01 eV, and the defect's structures were given the same moves beforehand. The valence-band top is the perfect cell's highest level, moved by r²SCAN's step from its k-point to the true top. The gap of 5.06 eV is HSE06's by our DFT code on r²SCAN's structure, less the 0.03 eV by which relaxing narrowed it at the cell's k-point.", "With r²SCAN, VASP also relaxed the states that are stable or nearly so in a larger supercell, of 240 atoms whose images lie 14.4 Å apart, and corrected them likewise. That changed their energies by −0.12 eV at +3, −0.06 eV at +2, −0.01 eV at +1, 0.00 eV at 0, +0.02 eV at −1 and +0.04 eV at −2. HSE06 wasn't run in that cell, and its energies at those charges are given the same changes.", "As the Fermi level rises through the gap, the defect's charge goes from +3 to +2, then +1, then 0, then −1. (+3/+2) lies 0.82 eV above the valence-band top and 4.24 eV below the conduction-band bottom. (+2/+1) lies 1.06 eV above the valence-band top and 3.99 eV below the conduction-band bottom. (+1/0) lies 4.14 eV above the valence-band top and 0.92 eV below the conduction-band bottom. (0/−1) lies 4.42 eV above the valence-band top and 0.64 eV below the conduction-band bottom.", "Counting from the valence-band top, the study from r²SCAN's energies, in HSE06's gap of 5.09 eV on r²SCAN's structure, has (+3/+2) at 0.81 eV; (+2/+1) at 1.21 eV; (+1/0) at 4.17 eV; (0/−1) at 4.55 eV.", "At a charge of +3, its nearest B (at first 1.63 Å away) moves about 0.55 Å outwards, and its 3 nearest Al (at first 1.90 Å away) move about 0.45 Å outwards. At a charge of +2, with one unpaired electron and 68% of the atoms' spin on five N and three Al, its nearest B (at first 1.63 Å away) moves about 0.55 Å outwards, and its 3 nearest Al (at first 1.90 Å away) move about 0.2 Å outwards. At a charge of +1, its nearest B (at first 1.63 Å away) moves about 0.5 Å outwards, and its 3 nearest Al (at first 1.90 Å away) move by under 0.05 Å on average. At a charge of 0, with one unpaired electron and 43% of the atoms' spin on one B, two N and one Al, its nearest B (at first 1.63 Å away) moves about 0.45 Å outwards, and its 3 nearest Al (at first 1.90 Å away) move about 0.05 Å inwards. At a charge of −1, its nearest B (at first 1.63 Å away) moves about 0.35 Å outwards, and its 3 nearest Al (at first 1.90 Å away) move about 0.05 Å inwards.", "The defect's own relaxation in HSE06 gained 0.01 eV at +3, 0.01 eV at +2, 0.01 eV at +1, 0.01 eV at 0, 0.01 eV at −1, 0.01 eV at −2 and 0.02 eV at −3.", "At a charge of +2 the defect can capture an electron from the conduction-band bottom, which frees 3.99 eV. The atoms then move, by 1.9 amu^½ Å in mass-weighted distance, and give 1.10 eV to phonons, so the emission peaks at 2.90 eV. Of that relaxation, 0.24 eV is the correction for the cell's size, mostly for the ions' polarisation beyond it. The motion and its forces are only those within the cell. By the forces that set off that motion, the phonons' mean energy is 67 meV, and so the Huang–Rhys factor is 16. That makes the band 0.64 eV wide at half its height in the cold, and 0.69 eV at 300 K. The two states' parabolas cross 1.9 eV up, which is the classical barrier to capture without light. Any error in HSE06's gap passes into these energies. Stiff modes rule the phonons' mean energy, so the Huang–Rhys factor is a lower bound. In our one test, HSE06 put the emission of C in GaN 0.6 eV too low.", "The levels on the other sites are only for information, and are from r²SCAN's energies in the first supercell, counted from HSE06's valence-band top. On N6 it costs 0.88 eV more in mid-gap, and has (+3/+2) at 0.60 eV; (+2/+1) at 0.81 eV; (+1/0) at 3.79 eV; (0/−1) at 4.30 eV. On N4 it costs 0.80 eV more in mid-gap, and has (+3/+2) at 0.02 eV; (+2/+1) at 0.49 eV; (+1/0) at 4.14 eV; (0/−1) at 4.74 eV; (−1/−2) at 4.86 eV.", "HSE06 often makes so wide a gap too narrow, by a few tenths of an eV or, in the widest, by over 2 eV, so levels may lie further from one edge or both than is given, and one just inside the true gap may be missed."]}, "run_times": {"this_property": ["Our DFT code, r²SCAN single point (16 atoms, 4×4×4 k-mesh): 10 s on 4 vCPUs (AMD EPYC).", "Our DFT code, HSE06 single point (16 atoms, 32 k-points): 18 s on 16 vCPUs (AMD EPYC).", "Our DFT code, r²SCAN single point with band energies (16 atoms, 108 k-points, bands at 4 k-points): 11 s on 4 vCPUs (AMD EPYC).", "Our DFT code, r²SCAN DFPT Γ-point phonons, permittivity and Born charges with their ground state (16 atoms, 4×4×4 k-mesh, further k-points of its own for the field's response): 24 s on 16 vCPUs (AMD EPYC).", "pydefect, finite-size charge corrections, 78 runs: 2 to 3 s each on 4 vCPUs, summing to 2.8 min.", "Its runs, timed or not, include those on the perfect crystal, and the semilocal search for the defect's structures."]}}